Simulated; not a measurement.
{"formula": "La2Tc2O9", "space_group": "P-1", "property": "relaxed structure and formation energy", "method": {"name": "r²SCAN", "program": "dft", "known_error": "On oxides and halides in our tests, it missed measured formation enthalpies by 0.07 eV per atom and volumes by 1% on average. Its competing phases and elements may have used any of our builds. Put on one zero, their energies agreed within 0.13 meV per atom in nine of ten, but about one magnetic run in fifty ended in another state."}, "notes": ["A learned potential took the relaxation's first steps, and DFT finished it. No distortion of lower symmetry was looked for, except any that an order of spins or orbitals brings, so the crystal may be unstable against one.", "The hull is built from a list of measured and predicted phases of these elements, in the same method. Most of those were relaxed by a learned potential and then loosely by DFT, which in a few left the potential's cell as it was.", "In our tests the cohesive energies of 22 transition metals missed by 0.4 eV per atom on average, and a compound carries its elements' errors in proportion.", "The density takes Tc's mass number as 98.", "A label such as La1 counts that element's sites, in the structure's order.", "The formation energy is relative to double hcp La, hcp Tc and O₂ molecules.", "Our list of phases has no other structure of this formula, so none was compared.", "Technetium has no stable isotope, so this crystal is radioactive.", "Its gap is called direct or indirect in the zone of the magnetic cell, which is twice as large as the crystal's primitive cell and folds its bands.", "r²SCAN can choose the wrong magnetic order, or give one to a crystal that really has none."], "caution": "Some of these results are doubtful; see the notes after them.", "values": {"formation_energy_eV_per_atom": -2.473, "energy_above_hull_meV_per_atom": 0, "cohesive_energy_eV_per_atom": 6.01, "band_gap_eV": 0.26, "gap_is_direct": false, "least_direct_gap_eV": 0.33, "density_g_per_cm3": 5.9, "volume_Å3_per_atom": 13.37, "magnetic_order": "antiferromagnetic", "kind_of_order_is_decided_in_this_method": true, "net_moment_μB_per_formula_unit": 0.0, "dimensions_of_bonding": 3, "is_polar": false, "nearest_neighbours_Å": {"Tc–O": 1.75, "La–O": 2.45}, "neighbours": {"La1": "10 O at 2.46 to 3.08 Å [1 more O at 3.33 Å]", "La2": "9 O at 2.45 to 2.67 Å [1 more O at 3.28 Å]", "Tc1": "6 O at 1.75 to 2.30 Å [TcO₆ octahedron, uneven bonds, angles 71 to 104°]", "Tc2": "5 O at 1.79 to 2.02 Å [TcO₅ trigonal bipyramid]", "O1, O2, O3 and O8": "1 Tc at 1.76 to 1.82 Å and 2 La at 2.50 to 2.77 Å", "O4 and O6": "1 Tc at 1.89 to 2.02 Å and 3 La at 2.45 to 2.59 Å", "O5": "1 Tc at 1.75 Å and 2 La at 2.54 and 3.08 Å", "O7": "2 Tc at 1.81 and 2.30 Å (142° apart) and 2 La at 2.65 and 2.73 Å", "O9": "2 Tc at 1.91 and 2.06 Å (130° apart) and 1 La at 2.52 Å"}, "shortest_distances_of_other_pairs_Å": {"La–Tc": 3.39, "Tc–Tc": 3.6, "La–La": 3.93}, "lowest_mixture_of_other_formulas": [{"formula": "La3Tc2O10", "space_group": "C2/m", "share_of_atoms": 0.638, "formation_energy_eV_per_atom": -2.742, "structure_is_by_analogy": true}, {"formula": "LaTc3O12", "space_group": "R3c", "share_of_atoms": 0.314, "formation_energy_eV_per_atom": -1.864, "structure_is_from": "Alexandria"}, {"formula": "La4Tc6O19", "space_group": "I23", "share_of_atoms": 0.048, "formation_energy_eV_per_atom": -2.456, "structure_is_from": "Alexandria"}], "energy_above_that_mixture_meV_per_atom": -20}, "structure": {"cell": {"a": 6.993, "b": 7.294, "c": 7.213, "alpha": 72.15, "beta": 83.97, "gamma": 84.84}, "sites": [["La", "2i", 0.1212, 0.4147, 0.2581], ["La", "2i", 0.3523, 0.8392, 0.7367], ["Tc", "2i", 0.2207, 0.9357, 0.275], ["Tc", "2i", 0.3463, 0.3493, 0.7999], ["O", "2i", 0.0035, 0.0847, 0.238], ["O", "2i", 0.1559, 0.7447, 0.4841], ["O", "2i", 0.1547, 0.3576, 0.6517], ["O", "2i", 0.1818, 0.5458, 0.9017], ["O", "2i", 0.2345, 0.8347, 0.0828], ["O", "2i", 0.307, 0.0897, 0.414], ["O", "2i", 0.3479, 0.2056, 0.0543], ["O", "2i", 0.4707, 0.4734, 0.2787], ["O", "2i", 0.4914, 0.1536, 0.7103]], "relaxed_in": "r²SCAN", "before_relaxation": {"source": "a guess, made by putting other elements into another crystal's structure, and relaxing or resizing it with learned potentials", "space_group": "P-1", "cell": {"a": 6.995, "b": 7.235, "c": 7.258, "alpha": 71.29, "beta": 83.66, "gamma": 85.32}, "sites": [["La", "2i", 0.1249, 0.4104, 0.2551], ["La", "2i", 0.3423, 0.8525, 0.745], ["Tc", "2i", 0.223, 0.9301, 0.28], ["Tc", "2i", 0.3462, 0.356, 0.7958], ["O", "2i", 0.0085, 0.0887, 0.2348], ["O", "2i", 0.1514, 0.7405, 0.4929], ["O", "2i", 0.1548, 0.3399, 0.6656], ["O", "2i", 0.1823, 0.5439, 0.9018], ["O", "2i", 0.2261, 0.8286, 0.0878], ["O", "2i", 0.3109, 0.0913, 0.4122], ["O", "2i", 0.3571, 0.2084, 0.0507], ["O", "2i", 0.4766, 0.4646, 0.2894], ["O", "2i", 0.4985, 0.1658, 0.7102]]}}, "notes_on_the_results": {"notes": ["Through its 10 O, La1 shares faces with 2 La and 1 Tc, edges with 3 La and 2 Tc, and corners with 1 La and 4 Tc. Through its 9 O, La2 shares faces with 2 La and 1 Tc, edges with 2 La and 2 Tc, and corners with 1 La and 4 Tc. Through its 6 O, Tc1 shares faces with 2 La, an edge with 1 La, and corners with 4 La and 2 Tc (Tc–O–Tc 130 to 142°). Through its 5 O, Tc2 shares edges with 3 La, and corners with 4 La and 2 Tc (Tc–O–Tc 130 to 142°).", "Without a U, the gap in r²SCAN of a compound with moments on an open d shell can be several times too narrow."]}, "run_times": {"relaxation_and_ground_state": ["The learned potential PET-MAD, first guess at the structure, which DFT may not use (26 atoms): 14 s on 4 vCPUs (AMD EPYC).", "r²SCAN single point, 26 runs: from 12 s (26 atoms, 36 k-points, spin-polarised) to 2.1 min (26 atoms, 192 k-points, spin-polarised) on 16 vCPUs, summing to 15 min.", "r²SCAN relaxation, 4 runs: from 49 s (26 atoms, 64 k-points, 11 steps) to 2.2 min (26 atoms, 120 k-points, spin-polarised, 10 steps) on 16 vCPUs (Intel Xeon), summing to 5.9 min.", "r²SCAN single point with band energies, 3 runs (52 atoms, 60 k-points, spin-polarised): from 1.9 min (bands at 30 k-points) to 3.6 min (bands at 141 k-points) on 16 vCPUs (Intel Xeon), summing to 8.1 min.", "Together these used 7.7 vCPU-hours."]}}